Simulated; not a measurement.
{"formula": "LaNi2Si2", "space_group": "I4/mmm", "property": "Raman spectrum", "method": {"name": "harmonic modes at Γ, from force constants by perturbation theory in r²SCAN", "program": "The DFT code, with our own scripts for the modes and their symmetries", "known_error": "In our tests on 8 metals, half of 23 measured Raman lines were met within 2.1%, but three were 13 to 15% off."}, "notes": ["Only a few kinds of bond are examined in naming a mode's motion, so it may also stretch others.", "The lines' areas aren't calculated.", "The k-points can move a metal's low modes far: in our tests a denser mesh raised one by half in one metal, and made a large imaginary one real in another."], "caution": "Some of these results are doubtful; see the notes after them.", "values": {"lines_allowed_by_symmetry": 4, "strongest_line_cm-1": null, "strongest_line_percent_of_area": null, "strongest_line_efficiency_1e-9_per_cm_per_sr": null, "total_efficiency_1e-9_per_cm_per_sr": null, "lines": [{"frequency_cm-1": 98, "symmetry": "Eg", "kinetic_energy_and_motion": "Ni 87%"}, {"frequency_cm-1": 177, "symmetry": "B1g", "kinetic_energy_and_motion": "Ni 100%"}, {"frequency_cm-1": 288, "symmetry": "A1g", "kinetic_energy_and_motion": "Si 100%"}, {"frequency_cm-1": 336, "symmetry": "Eg", "kinetic_energy_and_motion": "Si 87%; stretches Ni–Si"}], "optical_modes_by_where_symmetry_allows_them": {"Raman": "A1g + B1g + 2Eg", "infrared": "2A2u + 2Eu"}}, "structure": {"cell": {"a": 4.097, "c": 9.703}, "sites": [["La", "2a", 0, 0, 0], ["Ni", "4d", 0, 0.5, 0.25], ["Si", "4e", 0, 0, 0.3647]], "relaxed_in": "r²SCAN", "starting_structure": "a calculated one from the Materials Project"}, "ground_state": {"method": "r²SCAN", "program": "dft", "energy_above_hull_meV_per_atom": 0, "magnetic_order": "none"}, "notes_on_the_results": {"notes": ["In r²SCAN the crystal has no gap, so any laser would be in resonance.", "A separate calculation of its harmonic spectrum, by frozen waves, found no imaginary mode at its own wavevectors."]}, "run_times": {"this_property": ["r²SCAN DFPT Γ-point phonons with their ground state (5 atoms, 1,125 k-points): 2.6 min on 16 vCPUs (AMD EPYC)."]}}